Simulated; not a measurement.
{"formula": "SrCa(O2)2", "space_group": "C2", "property": "electronic permittivity and Born charges", "method": {"name": "HSE06 perturbation theory, with the ions held, on the structure from r²SCAN", "program": "dft", "known_error": "In our tests of HSE06 on 19 crystals without moments, the electronic permittivity was typically 2% from the measured one, and at worst 35% too low."}, "notes": ["The indices and the reflectance, at normal incidence, hold well below the gap and above the vibrations, and the polarisability is by Clausius and Mossotti's relation. A single permittivity is a mean over directions, and the single index and the reflectance follow from the mean electronic permittivity. The principal indices are listed lowest first, and the birefringence is their spread.", "Tensors have x along a and y in the plane of a and b, and a Born tensor is that of the atom at its site's listed position, with a row for each direction of the field. An element's sites are numbered in the structure's order.", "The structure's stability wasn't tested in HSE06.", "The remaining notes are on the crystal's structure and ground state.", "The gap in r²SCAN is typically 20 to 30% too narrow, by our tests."], "values": {"electronic_permittivity": 2.94, "refractive_index": 1.71, "principal_refractive_indices": [1.652, 1.69, 1.798], "birefringence": 0.146, "reflectance_below_the_gap": 0.069, "electronic_polarisability_Å3_per_formula_unit": 7.79, "electronic_permittivity_tensor": [[2.84, 0, -0.21], [0, 2.86, 0], [-0.21, 0, 3.12]], "born_charges_e": [{"site": "Sr", "mean": 2.48, "tensor": [[2.44, 0, 0.09], [0, 2.42, 0], [0.05, 0, 2.59]]}, {"site": "Ca", "mean": 2.4, "tensor": [[2.39, 0, 0.14], [0, 2.44, 0], [0.1, 0, 2.39]]}, {"site": "O1", "mean": -1.28, "tensor": [[-1.24, 0.09, -0.02], [0.09, -1.26, 0.13], [0.01, 0.07, -1.34]]}, {"site": "O2", "mean": -1.16, "tensor": [[-1.17, 0, -0.1], [0.02, -1.17, 0.21], [-0.08, 0.2, -1.15]]}]}, "structure": {"cell": {"a": 7.008, "b": 3.729, "c": 7.229, "beta": 118.41}, "sites": [["Sr", "2a", 0, 0, 0], ["Ca", "2b", 0, 0.2978, 0.5], ["O", "4c", 0.2298, -0.0021, 0.8198], ["O", "4c", 0.2502, 0.7995, 0.6507]], "relaxed_in": "r²SCAN", "starting_structure": "a calculated one from the Open Quantum Materials Database"}, "ground_state": {"method": "r²SCAN", "program": "dft", "energy_above_hull_meV_per_atom": 18, "magnetic_order": "none"}, "run_times": {"this_property": ["HSE06 single point (6 atoms, 30 k-points): 8 s on 16 vCPUs (AMD EPYC).", "HSE06 DFPT permittivity and Born charges with their ground state, 2 runs (6 atoms): 84 s (30 k-points) and 2.9 min (120 k-points) on 16 vCPUs (AMD EPYC).", "Together these used 71 vCPU-minutes."]}}